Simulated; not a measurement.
{"formula": "Y2C2F", "space_group": "C2/c", "property": "optical response and colour of a metal", "method": {"name": "r²SCAN", "program": "dft", "known_error": "In our tests on 21 metals, its reflectance near 633 nm missed the measured one by 4 percentage points in the median, but by 19 to 28 in copper, TiN and AuAl₂, and in an earlier test by 38 in VN."}, "notes": ["The spectrum is that of independent particles, without local fields or spin–orbit coupling. The free electrons' damping isn't calculated, but taken as 0.1 eV. The transitions between bands are smeared by 0.1 eV, and their lifetimes, which would smooth peaks and dips, are left out.", "A reflectance is a flat surface's at normal incidence, and the colour is that of its mirror reflection in daylight. They and ε are means over polarisations. The film is free-standing and has that mean ε, and the sunlight is AM1.5G. The sphere is far smaller than the wavelength, and a value for a range is a mean over photon energy.", "The lowest plasmon is taken as the first energy at which ε₁ rises through zero with an ε₂ under 2, or under 5 if that zero is sharp. The strongest peak of energy loss can lie far higher. Over 8 eV ε₁ often grazes zero, so the plasmon can be many eV wide, and another zero could have counted. Its energy hasn't been tested against measurement."], "values": {"unscreened_plasma_energy_of_free_electrons_eV": 2.61, "least_unscreened_plasma_energy_over_polarisations_eV": 1.06, "polarisation_of_plasmon_and_onset": "in the direction in which the crystal conducts best", "lowest_plasmon_eV": 13.5, "interband_onset_eV": null, "reflectance_percent": {"450 nm": 31, "550 nm": 33, "633 nm": 30, "650 nm": 30}, "permittivity_at_633_nm": {"ε1": 2.3, "ε2": 6.1}, "interband_ε2": {"0.5 eV": 21, "0.75 eV": 15, "1 eV": 13, "1.25 eV": 11, "1.5 eV": 9.2, "2 eV": 5.9, "3 eV": 5.5, "5 eV": 5.2}, "colour_CIELAB": {"L*": 64, "a*": -3, "b*": 1, "C*": 4}, "sunlight_absorbed_by_an_opaque_piece_percent": 62, "daylight_through_a_10_nm_film_percent": 53, "width_of_hyperbolic_range_eV": 0.0, "absorption_of_a_small_sphere_in_water_um2_per_um3": {"400 to 700 nm": 22, "700 to 1350 nm": 9.9}, "mean_interband_ε2_from_800_to_2500_nm": 13}, "structure": {"cell": {"a": 12.503, "b": 4.274, "c": 6.318, "beta": 108.88}, "sites": [["Y", "8f", 0.1425, 0.1779, 0.111], ["C", "8f", 0.2189, 0.3763, 0.5148], ["F", "4e", 0, 0.9532, 0.25]], "relaxed_in": "r²SCAN", "starting_structure": "a calculated one from the Alexandria database"}, "ground_state": {"method": "r²SCAN", "program": "dft", "energy_above_hull_meV_per_atom": 105, "magnetic_order": "none"}, "notes_on_the_results": {"notes": ["The free electrons' plasma energy is 2.61 eV (3.5 along b, 2.7 at 3° from c and 1.1 nearly perpendicular to the bc plane). The plasmon is given for light polarised in the direction in which the crystal conducts best. That polarisation's ε₁ first rises through zero at 2.94 eV, but with an ε₂ of 4.9 that is too damped to count as a plasmon. With such a loss a zero counts only if its width is under a fifth of its energy, and this one's width is more than that energy. The lowest zero that is sharp, or has little loss, is the plasmon at 13.50 eV.", "Up to 8 eV, the mean ε₂ of the transitions between bands has local peaks of 21 at 0.5 eV and 5.3 at 4.8 eV. For light polarised in the direction in which the crystal conducts best, the ε₂ of the transitions between bands is already over 1 at 0.3 eV, the lowest energy that is looked at, so no onset is given. A clear window, in which it stays under 1 just above the plasmon, is looked for only where the plasmon lies under 5 eV.", "At 633 nm, by axis, ε is −1.5 + 9.6i along b, 2.6 + 5.0i at 31° from a and 5.8 + 3.7i at 50° from c. Depending on the polarisation, the reflectance runs from 21 to 45%, a contrast of 24 points.", "Between 0.5 and 5 eV, a small sphere of it in water absorbs with its most prominent peak at 3.38 eV, where its cross-section for each volume is 38 μm² per μm³ and ε is −0.70 + 4.6i for the polarisation that absorbs most. By 5 eV that cross-section has risen further, to 47. The sphere's plasmon needs ε₁ near −3.5 and a small ε₂.", "From 0.3 eV, the lowest energy that is looked at, to 3.51 eV, ε₁ is negative for one polarisation and positive for another, and that is the widest of several such stretches. But to count as hyperbolic it has to be larger in size than ε₂ in both, and no such range is 0.05 eV wide. Within that stretch it comes nearest at 0.56 eV, where ε is −13 + 14i at 3° from c and 9.2 + 11i nearly perpendicular to the bc plane."]}, "run_times": {"this_property": ["r²SCAN single point with independent-particle optics (10 atoms, 360 k-points, 180-point k-mesh for the optics, 107 bands, k·p interpolation between the k-points): 88 s on 4 vCPUs (AMD EPYC)."]}}